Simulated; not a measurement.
{"formula": "LaPt2In7", "space_group": "I4/mmm", "property": "surface energy and work function", "of": {"face": "(0 0 1)", "terminations": ["2 In, with Pt at 1.45 Å beneath it as cut", "LaIn, with 2 In at 2.38 Å beneath it as cut"]}, "method": {"name": "r²SCAN on a slab", "program": "dft", "known_error": "In our r²SCAN tests, work functions were 0.2 eV too low on average and up to 0.7 (37 faces of 16 crystals), and five elements' mean surface energies within 21% of measurement; compounds' are untested."}, "notes": ["The surface stress is rough: in our test on one face of a metal, it went from 0.8 to 1.9 N/m with the mesh and the thickness.", "The cut breaks 18.4 In–In (3.33 Å) and 18.4 La–In (3.33 Å) bonds per nm², for the two new faces together.", "The slab's two sides differ, so its energy and stress are their means, and any pair of numbers is in the order of the terminations.", "The slab is bare and stoichiometric. A learned potential (PET-OMat) chose its cut and starting positions, from which r²SCAN relaxed it, with its middle held. A reconstruction may have been missed, and no other thickness was tried.", "The values leave out spin–orbit coupling."], "values": {"mean_surface_energy_J_per_m2": 0.8, "work_function_eV": [3.78, 2.79], "mean_tensile_surface_stress_averaged_over_directions_N_per_m": 1.4, "outer_atoms_move_out_from_slab_middle_A": [{"In": -0.13}, {"La": -0.02, "In": -0.24}]}, "structure": {"cell": {"a": 4.661, "c": 21.851}, "sites": [["La", "2a", 0, 0, 0], ["Pt", "4e", 0, 0, 0.175], ["In", "2b", 0, 0, 0.5], ["In", "4d", 0, 0.5, 0.25], ["In", "8g", 0, 0.5, 0.1089]], "relaxed_in": "r²SCAN", "starting_structure": "a guess, made by putting other elements into another crystal's structure, and relaxing or resizing it with learned potentials", "slab": {"atoms": 20, "thickness_A": 10.9, "surface_cell": {"a": 6.59, "b": 6.59, "gamma": 90.0}}}, "ground_state": {"method": "r²SCAN", "program": "dft", "energy_above_hull_meV_per_atom": 0, "magnetic_order": "none"}, "notes_on_the_results": {"notes": ["Relaxing doubles the face's cell."]}, "run_times": {"this_property": ["The learned potential PET-OMat, first guess at the structure, which DFT may not use (10 atoms): 8 s on 4 vCPUs (AMD EPYC).", "The learned potential PET-OMat, screening and relaxations of candidate slabs, 3 runs (at most 112 atoms): from 75 s (1 face) to 4.8 min (14 faces) on 16 vCPUs (AMD EPYC), summing to 7.3 min.", "r²SCAN relaxation in a fixed cell, 5 runs (cell with vacuum): from 38 s (20 atoms, 36 k-points, 4 steps) to 12 min (30 atoms, 32 k-points, 14 steps) on 16 vCPUs (Intel Xeon), summing to 30 min.", "r²SCAN single point, 10 runs: from 35 s (20 atoms, 81 k-points, cell with vacuum) to 4.1 min (60 atoms, 30 k-points, cell with vacuum) on 16 vCPUs (Intel Xeon), summing to 21 min.", "Together these used 16 vCPU-hours.", "These runs were for 5 cuts of its faces together."]}}